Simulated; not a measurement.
{"formula": "Sr3Rh4Zn4", "space_group": "I-43m", "property": "plasma frequency and Fermi velocity", "method": {"name": "r²SCAN", "program": "The DFT code and BoltzTraP2 26.3.1", "known_error": "In our tests on 28 metals, its plasma frequencies missed the measured ones by 13% in the median and were mostly too high, most of all in the magnets Fe and FeSn, at 1.7 and 2.6 times the measured."}, "notes": ["BoltzTraP2 interpolated the bands from 1540 irreducible k-points. The sums over the Fermi surface are at 300 K, without spin–orbit coupling. The plasma frequency is Drude's, unscreened. All electrons are taken to have one mean free path λ, which isn't calculated. Correlations that make electrons heavier are left out."], "caution": "Some of these results are doubtful; see the notes after them.", "structure": {"cell": {"a": 7.736}, "sites": [["Sr", "6b", 0, 0.5, 0.5], ["Rh", "8c", 0.1232, 0.1232, 0.1232], ["Zn", "8c", 0.3061, 0.3061, 0.3061]], "relaxed_in": "r²SCAN", "starting_structure": "a calculated one from the Open Quantum Materials Database"}, "values": {"plasma_frequency_eV": 0.71, "rms_fermi_velocity_1e5_m_per_s": 2.23, "resistivity_times_mean_free_path_1e-16_ohm_m2": 233}, "ground_state": {"method": "r²SCAN", "program": "dft", "energy_above_hull_meV_per_atom": 0, "magnetic_order": "none"}, "notes_on_the_results": {"notes": ["On their own k-mesh, these sums have 0.081 states per eV and atom at the Fermi level.", "In this method it has few carriers, whose number rests on a slight overlap of the bands, so these figures are only rough.", "The remaining notes are on the crystal's structure and ground state.", "The ground state's bands, in r²SCAN, touch or overlap only slightly, and that functional can close a real gap."]}, "run_times": {"this_property": ["r²SCAN single point with band energies, 2 runs (11 atoms, 6×6×6 k-mesh): 19 s (bands at 20 k-points) and 26 s (bands at 47 k-points) on 4 vCPUs (AMD EPYC).", "r²SCAN single point with band energies, 9 runs (11 atoms, 6×6×6 k-mesh): from 14 s (bands at 104 k-points) to 55 s (bands at 1,540 k-points) on 16 vCPUs (AMD EPYC), summing to 4.0 min.", "BoltzTraP2, band interpolation and Boltzmann transport, 6 runs (11 atoms, 6 bands): from 3 s (20 irreducible k-points) to 36 s (1,540 irreducible k-points) on 4 vCPUs (Intel Xeon), summing to 56 s.", "Together these used 70 vCPU-minutes."]}}